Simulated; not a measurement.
{"formula": "Ba2MgO3", "space_group": "C2/c", "property": "band gap under pressure", "method": {"name": "r²SCAN, from cells of slightly less and more volume with the shape and atoms relaxed, at 0 K", "program": "dft", "known_error": "In our tests of r²SCAN on nine mostly stiff crystals without moments, the gap's dE/d ln V was on average 1.0 eV from the measured one and its dE/dP 7 meV per GPa, though a soft crystal's error per GPa can be many times that."}, "notes": ["The remaining notes are on the crystal's structure and ground state.", "The gap in r²SCAN is typically 20 to 30% too narrow, by our tests."], "caution": "Some of these results are doubtful; see the notes after them.", "values": {"gap_slope_with_pressure_meV_per_GPa": null, "gap_slope_with_log_volume_eV": null, "least_direct_gap_slope_with_log_volume_eV": null, "hydrostatic_bulk_modulus_GPa": 75.9}, "structure": {"cell": {"a": 5.905, "b": 11.415, "c": 12.616, "beta": 93}, "sites": [["Ba", "8f", 0.2358, 0.2054, 0.3496], ["Ba", "8f", 0.2417, 0.1064, 0.9247], ["Mg", "8f", 0.2342, 0.4992, 0.8342], ["O", "4e", 0, 0.002, 0.25], ["O", "4e", 0, 0.413, 0.25], ["O", "8f", 0.1758, 0.3319, 0.8677], ["O", "8f", 0.2214, 0.0973, 0.5368]], "relaxed_in": "r²SCAN", "starting_structure": "a calculated one from the Materials Project"}, "ground_state": {"method": "r²SCAN", "program": "dft", "energy_above_hull_meV_per_atom": 31, "band_gap_eV": 4.11, "magnetic_order": "none"}, "notes_on_the_results": {"notes": ["With 2% less and more volume (steps of 0.02 in ln V), and the shape and atoms relaxed, the pressure changes by +1.59 and −1.44 GPa, which is a bulk modulus of 75.9 GPa. Each 1% of volume changes a by 0.48%, b by 0.30% and c by 0.21%, and the angles too.", "The r²SCAN gap changes by −4 meV when squeezed and by −10 meV when stretched. Those make no single slope. The squeezed side alone gives a dE/d ln V of 0.19 eV and the stretched side −0.49, and neither counts as a result.", "The least direct gap changes by −1 meV when squeezed and by −9 meV when stretched. Those make no single slope. The squeezed side alone gives a dE/d ln V of 0.07 eV and the stretched side −0.46, and neither counts as a result."]}, "run_times": {"this_property": ["r²SCAN relaxation in a fixed cell, 7 runs (24 atoms, 120 k-points): from 23 s (2 steps) to 35 s (4 steps) on 16 vCPUs (AMD EPYC), summing to 3.3 min.", "r²SCAN single point with band energies, 3 runs (24 atoms, 24 k-points, bands at 35 k-points): 10 to 13 s each on 16 vCPUs (AMD EPYC), summing to 33 s.", "Together these used 62 vCPU-minutes."]}}